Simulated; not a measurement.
{"formula": "VIrAl2", "space_group": "Fm-3m", "property": "Mössbauer parameters", "of": {"nucleus": "193Ir"}, "method": {"name": "r²SCAN", "program": "dft", "known_error": "In our tests its isomer shifts missed 7 measured ones by 0.12 mm/s on average, of a range of 2.5, but none was in an alloy."}, "notes": ["The parameters are for atoms at rest. They are calculated with harder PAW data than usual. Velocities are for the γ ray of 73 keV.", "The hyperfine field rests on the calculated magnetic order, leaves out its orbital and dipolar parts, which can be as large, and isn't given as a value. It has hardly been tested at this nucleus, and may be several times off.", "The isomer shift is against Ir metal, from the density at the nucleus by a straight line that is fitted to the measured shifts of 7 sites. So few sites make the known error itself unsure, and five of them are complex ions, which we calculated in salts of our own choice.", "The values leave out spin–orbit coupling.", "The remaining notes are on the crystal's structure and ground state.", "r²SCAN can give a metal moments that are too large, or that the real one lacks, and can choose the wrong order."], "values": {"sites": {"Ir": {"isomer_shift_mm_per_s": 0.23, "quadrupole_splitting_mm_per_s": 0, "contact_hyperfine_field_T": null}}}, "structure": {"cell": {"a": 6.069}, "sites": [["V", "4a", 0, 0, 0], ["Ir", "4b", 0.5, 0.5, 0.5], ["Al", "8c", 0.25, 0.25, 0.25]], "relaxed_in": "r²SCAN", "starting_structure": "a calculated one from the Alexandria database"}, "ground_state": {"method": "r²SCAN", "program": "dft", "energy_above_hull_meV_per_atom": 0, "magnetic_order": "ferromagnetic"}, "notes_on_the_results": {"notes": ["At Ir the calculation gives a contact hyperfine field of −79.8 T, counted as positive along the crystal's net spin moment.", "By Löwdin's projections, Ir's d orbitals hold 8.17 electrons. These counts move charge from anions to cations, so they compare only between sites with like neighbours, and to about 0.03 electron."]}, "run_times": {"this_property": ["r²SCAN single point with electric field gradients (4 atoms, 26×26×26 k-mesh, spin-polarised, 800 eV cutoff): 48 s on 16 vCPUs (AMD EPYC).", "r²SCAN single point with electric field gradients (4 atoms, 19×19×19 k-mesh, spin-polarised, 800 eV cutoff): 85 s on 4 vCPUs (AMD EPYC).", "r²SCAN single point (4 atoms, 16×16×16 k-mesh, spin-polarised): 21 s on 4 vCPUs (AMD EPYC).", "Together these used 20 vCPU-minutes."]}}